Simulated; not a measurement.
{"material": "amorphous C₇₉H₂₁ at 2.713 g/cm³", "nominal_atomic_percent": {"C": 79.0, "H": 21.0}, "how_its_cells_were_made": "Learned potentials (NEPs) cooled 6 melts of about 115 atoms (starting temperature 4000 K) at 35 to 560 K/ps, at the stated density. Of several coolings of each, the amorphous one of lowest energy was annealed by the learned potential PET-MAD. The amorphous ones were 5 from NEP89. VASP, in r²SCAN+rVV10 without spin, then relaxed each glass's atoms at 0 K. Springs hindered gas molecules from forming while it was hot. The density is an input. So fast a quench leaves far more dangling bonds than a real film has, and the composition may really crystallise or unmix.", "remarks": ["Some of these results are doubtful; see the notes after them."], "cell": "Number 1 of 5. One cell's values scatter about the glass's.", "atoms_in_the_cell": {"C": 91, "H": 24}, "structure": {"method": "A learned potential's quench, last relaxed in r²SCAN+rVV10 by our DFT code.", "cubic_cell_side_angstrom": 8.81, "positions_angstrom": {"C": [[6.79, 1.97, 3.89], [4.84, 3.08, 1.03], [8.66, 1.06, 7.41], [5.64, 7.39, 8.14], [3.62, 2.53, 1.14], [8.68, 3.31, 5.62], [1.67, 1.72, 8.72], [4.64, 8.38, 3.13], [1.13, 1.6, 1.34], [5.84, 0.23, 2.5], [6.12, 6.07, 7.46], [7.8, 4.14, 8.23], [6.52, 4.16, 2.1], [0.41, 2.28, 8.0], [4.14, 7.34, 8.41], [8.42, 7.57, 8.17], [5.81, 4.9, 3.23], [2.77, 2.71, 0.03], [4.74, 5.45, 6.97], [2.66, 3.79, 5.39], [2.68, 6.35, 4.13], [1.68, 7.04, 5.14], [8.55, 7.12, 6.75], [1.85, 3.91, 4.19], [1.23, 6.54, 6.47], [1.11, 4.88, 0.08], [7.01, 2.16, 0.53], [4.1, 6.47, 4.77], [3.66, 6.6, 7.17], [2.85, 5.95, 1.08], [4.07, 6.51, 0.88], [6.31, 2.76, 4.86], [0.75, 3.36, 6.91], [8.81, 2.83, 3.13], [5.11, 7.15, 3.82], [6.13, 5.12, 4.7], [6.99, 5.38, 8.6], [4.1, 3.89, 5.16], [4.84, 2.9, 4.62], [1.33, 4.18, 1.28], [5.46, 6.35, 1.39], [0.61, 0.59, 6.27], [2.26, 5.13, 3.41], [8.36, 0.38, 2.8], [1.83, 0.47, 3.52], [3.34, 8.61, 0.02], [3.33, 1.96, 2.4], [2.83, 0.48, 4.61], [5.8, 1.7, 2.83], [7.99, 0.2, 8.17], [2.61, 8.22, 5.65], [2.13, 1.33, 2.46], [7.51, 0.73, 0.64], [4.8, 5.16, 5.46], [0.48, 3.0, 1.61], [0.43, 3.48, 4.32], [1.95, 0.18, 6.76], [5.39, 1.48, 7.33], [5.02, 4.13, 0.2], [0.03, 0.59, 1.42], [7.17, 8.34, 2.69], [8.27, 2.97, 0.34], [2.35, 0.53, 7.99], [2.2, 6.32, 7.4], [8.26, 6.45, 1.7], [7.29, 3.17, 5.88], [6.58, 8.6, 1.32], [6.07, 2.72, 1.72], [5.9, 6.32, 2.82], [7.35, 6.87, 2.86], [0.28, 4.53, 7.72], [8.06, 1.69, 3.39], [6.03, 4.98, 0.84], [4.44, 1.9, 3.5], [3.85, 7.44, 5.95], [8.61, 8.26, 5.75], [2.25, 5.02, 2.05], [0.66, 8.6, 3.57], [7.17, 5.85, 5.08], [2.22, 3.51, 6.62], [3.15, 3.49, 7.74], [6.3, 7.35, 0.62], [7.63, 6.66, 0.34], [0.38, 7.55, 4.55], [8.16, 6.42, 4.09], [4.28, 4.32, 7.86], [4.22, 0.58, 4.14], [6.34, 2.36, 7.97], [1.97, 5.92, 8.74], [7.0, 3.3, 7.28], [7.12, 6.52, 6.37]], "H": [[2.7, 8.26, 0.83], [5.9, 0.96, 6.51], [4.76, 4.64, 3.14], [0.49, 8.48, 1.12], [3.85, 8.19, 2.41], [5.97, 8.22, 7.53], [2.28, 3.14, 3.55], [8.54, 5.42, 1.83], [0.41, 6.96, 1.83], [5.86, 7.55, 4.5], [0.63, 7.59, 8.55], [8.79, 5.59, 3.76], [2.65, 1.43, 5.12], [4.71, 8.07, 6.11], [0.67, 1.36, 5.5], [7.58, 4.22, 2.23], [0.17, 5.33, 7.05], [7.64, 8.69, 5.5], [6.64, 7.46, 6.08], [4.91, 0.53, 4.97], [4.57, 2.04, 6.87], [4.97, 0.77, 8.01], [4.02, 0.47, 0.54], [2.7, 7.1, 3.33]]}}, "density": {"method": "It's an input.", "g_per_cm3": 2.71}, "pressure": {"method": "The static pressure at that density, in r²SCAN+rVV10 by our DFT code.", "known_error": "It was within 1.5 GPa of VASP's in 19 films. It depends on the quench, and isn't a prediction of a deposited film's stress.", "caution": "Some of these results are doubtful; see the notes after them.", "gpa": 16.8, "notes_on_the_results": {"caution": ["At this density the quenched network is strongly compressed, so the values below aren't those of a film that is free of stress."]}}, "thermal_conductivity": {"method": "Calculated by the harmonic theory of Allen and Feldman, in r²SCAN+rVV10 without spin, by our plane-wave PAW DFT code. That relaxed the cell's atoms again at its volume, to 0.003 eV/Å, and found its force constants by perturbation theory, at 500 eV and the k-point (¼, ¼, ¼). They were interpolated to 4×4×4 wavevectors. The long-ranged forces of the Born charges are left out in this cell, where the filled and empty levels at that k-point, which may be a defect's, lie within 0.5 eV, and the levels there are smeared by 0.05 eV. A mode's diffusivity sums its couplings to the others by the heat flux, and we gave that sum's delta function a Gaussian's standard deviation of 3 meV, which is four spacings of the lower half of the modes. The modes have Bose–Einstein statistics, and the structure is frozen at every temperature. Anharmonicity, the long free paths of sound waves, any electrons' heat and a film's interfaces are left out.", "known_error": "It failed its check, and can read far too low. For 17 films of silicon nitride, silicon and carbon at room temperature, it gave a median 0.7 of the measured value, and 0.4 to 1.0 for eight in ten. It told them apart no better than one constant does. Hydrogenated silicon came out at a third of the measured value, and a bulk diamond-like carbon at under a tenth. Three carbon films read 0.8 to 1.5 at room temperature, and 0.4 to 0.9 at 100 K.", "cautions": ["Some of these results are doubtful; see the notes after them."], "at_300_k_w_per_m_k": 1.89, "along_x_y_and_z_at_300_k_w_per_m_k": [1.91, 1.59, 2.17], "by_temperature_w_per_m_k": {"100 K": 0.427, "150 K": 0.817, "200 K": 1.21, "250 K": 1.57, "300 K": 1.89, "400 K": 2.37, "500 K": 2.7, "600 K": 2.93}, "notes_on_the_results": {"cautions": ["In this cell, halving or doubling the Gaussian changes the value at 300 K by 12%.", "In this cell, halving or doubling the Gaussian changes the value at 100 K by 39%."]}}, "notes_on_the_results": {"remarks": ["1 of the 6 melts ended with crystallites or stacked layers, and is left out."]}, "run_times": ["r²SCAN+rVV10 relaxation, perturbation theory and Allen–Feldman sums in our DFT code (115 atoms): 361 s on 16 vCPUs (AMD EPYC)."]}